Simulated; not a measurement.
{"formula": "Sr5As4", "space_group": "Cmce", "property": "lattice thermal conductivity", "of": {"temperature_K": 300}, "method": {"name": "the phonons' Boltzmann equation with three-phonon, four-phonon and isotope scattering, and wave-like tunnelling between branches, on forces from r²SCAN+rVV10", "program": "The DFT code, phono3py 4.13 and FourPhonon 1.3, with our own scripts for the force constants", "known_error": "In our test of r²SCAN near 300 K on 44 crystals that are bonded in three dimensions, it lay typically 13% above single crystals' measured values and 50% above polycrystals', and one in ten was off by a factor of 2."}, "notes": ["The conductivity is a mean over directions, for the perfect lattice as it is at 0 K, whether or not that survives to this temperature.", "The force constants were fitted to the forces in 78 randomly displaced supercells, with Born charges found by perturbation theory with r²SCAN.", "The strongest bonds set the cubic forces' share, which says little of a loosely held atom.", "The carriers' medians are weighted by the heat that each mode carries, and that of the free path needn't be the product of the other two. These medians follow whichever modes still carry the heat, so more scattering can raise them.", "Branches are counted from the lowest at each wavevector.", "The phonons' mesh has 294 wavevectors, and a listed mode's share of the heat is that of all its equivalent wavevectors together. The modes nearest Γ also stand for the longer waves that the mesh misses, so their shares, and those of the lowest frequencies, depend on the mesh.", "Tunnelling between branches is in the conductivity, and is left out of the shares of the heat and of the medians.", "An element's sites are numbered in the order in which the structure lists them.", "Wavevectors q are in the reciprocal axes of the conventional cell."], "caution": "The crystal's structure or ground state is in some doubt; see the notes after the results.", "structure": {"cell": {"a": 16.074, "b": 8.116, "c": 8.156}, "sites": [["Sr", "4a", 0, 0, 0], ["Sr", "16g", 0.1468, 0.1683, 0.3367], ["As", "8d", 0.1968, 0, 0], ["As", "8f", 0, 0.1105, 0.6103]], "relaxed_in": "r²SCAN+rVV10", "starting_structure": "a calculated one from the Open Quantum Materials Database"}, "values": {"conductivity_W_per_m_K": 1.7, "conductivity_by_axis_W_per_m_K": {"a": 1.5, "b": 1.6, "c": 1.8}, "isotopically_pure_conductivity_W_per_m_K": 1.7, "conductivity_in_100_nm_grains_W_per_m_K": 1.3, "conductivity_by_axis_within_one_100_nm_grain_W_per_m_K": {"a": 1.2, "b": 1.3, "c": 1.4}, "frequency_below_which_heat_is_carried_in_100_nm_grains_cm-1": {"50%": 50, "90%": 125}, "percent_of_heat_by_the_lowest_three_branches_in_100_nm_grains": 57, "lattice_thermal_diffusivity_mm2_per_s": 1.2, "isochoric_heat_capacity_MJ_per_m3_K": 1.36, "heat_carriers": {"median_free_path_nm": 19, "median_speed_km_per_s": 2.1, "median_lifetime_ps": 7.5, "percent_of_heat_capacity_that_carries_half_the_heat": 1.1}, "frequency_below_which_heat_is_carried_cm-1": {"50%": 40, "90%": 120}, "percent_of_heat_by_frequency_cm-1": {"0 to 20": 9, "20 to 40": 41, "40 to 60": 19, "60 to 80": 9, "80 to 100": 7, "100 to 120": 5, "120 to 140": 5, "over 140": 5}, "percent_of_heat_by_branch": {"1": 17, "2": 26, "3": 22, "4": 3, "5": 3, "6": 2, "7 to 54": 27}, "modes_that_carry_the_most_heat": [{"branch": 3, "at": "q = (1/3, 0, 0)", "equivalent_wavevectors": 2, "frequency_cm-1": 30, "speed_km_per_s": 4.2, "lifetime_ps": 25, "percent_of_heat": 3.6}, {"branch": 3, "at": "q = (0, 0, 1/7)", "equivalent_wavevectors": 2, "frequency_cm-1": 25, "speed_km_per_s": 4.2, "lifetime_ps": 28, "percent_of_heat": 3.2}, {"branch": 3, "at": "q = (0, 1/7, 0)", "equivalent_wavevectors": 2, "frequency_cm-1": 26, "speed_km_per_s": 4.3, "lifetime_ps": 27, "percent_of_heat": 3.2}, {"branch": 3, "at": "q = (1/3, 0, 1/7)", "equivalent_wavevectors": 4, "frequency_cm-1": 38, "speed_km_per_s": 4.0, "lifetime_ps": 14, "percent_of_heat": 2.7}, {"branch": 3, "at": "q = (0, 1/7, 1/7)", "equivalent_wavevectors": 4, "frequency_cm-1": 33, "speed_km_per_s": 3.8, "lifetime_ps": 16, "percent_of_heat": 2.6}, {"branch": 2, "at": "q = (1/3, 0, 1/7)", "equivalent_wavevectors": 4, "frequency_cm-1": 24, "speed_km_per_s": 2.6, "lifetime_ps": 28, "percent_of_heat": 2.3}, {"branch": 2, "at": "q = (1/3, 1/7, 1/7)", "equivalent_wavevectors": 8, "frequency_cm-1": 28, "speed_km_per_s": 2.5, "lifetime_ps": 18, "percent_of_heat": 2.2}, {"branch": 2, "at": "q = (0, 0, 1/7)", "equivalent_wavevectors": 2, "frequency_cm-1": 15, "speed_km_per_s": 2.6, "lifetime_ps": 52, "percent_of_heat": 2.2}], "heat_capacity_weighted_anharmonic_linewidth_percent_of_frequency": 1.9, "cubic_forces_at_classical_thermal_displacements_percent_of_harmonic": 20, "four_phonon_percent_of_heat_carrying_phonons_scattering": 6, "tunnelling_percent_of_conductivity": 14}, "ground_state": {"method": "r²SCAN+rVV10", "program": "dft", "energy_above_hull_meV_per_atom": 0, "magnetic_order": "none"}, "notes_on_the_results": {"notes": ["The conductivity would be 6% higher without four-phonon scattering, and unchanged in the relaxation-time approximation.", "Our own correction for the longest sound waves, which phono3py's mesh samples poorly, gives 12% of the conductivity.", "The grains' walls are taken to scatter every phonon. The conductivity in grains includes 0.23 W/(m K) of tunnelling, which was calculated again with the walls' scattering added to the modes' widths. The values by axis within one grain include tunnelling.", "Tunnelling isn't calculated again for the mean values without four-phonon scattering and with one isotope of each element, but is held at 0.23 W/(m K).", "By the fitted force constants, the lowest optical mode at Γ is 50 cm⁻¹, moving the atoms mostly along b, with 59% of its kinetic energy on Sr (47% on Sr2 and 13% on Sr1) and 41% on As (21% on As2 and 20% on As1); and the lowest mode of the waves that double the cell, at the zone-boundary point q = (1, 0, 0), is 18 cm⁻¹, with 67% of its kinetic energy on Sr (61% on Sr2) and 33% on As (17% on As1 and 16% on As2). Under 40 cm⁻¹ the fit can be off by tens of cm⁻¹, and can hide a weak instability. A mode can be low because its atoms are heavy, so these shares needn't show which atom is held most loosely.", "A separate calculation of its harmonic spectrum, by frozen waves, found no imaginary mode at its own wavevectors.", "The remaining notes are on the crystal's structure and ground state.", "At its size, the gap in r²SCAN+rVV10 is typically 20 to 40% too narrow, by our tests, and can be under half the real one."]}, "run_times": {"this_property": ["Drawing of randomly displaced supercells: 1 s on 4 vCPUs (Intel Xeon).", "r²SCAN+rVV10 single point, 82 runs: from 7 s (54 atoms, 4 k-points) to 93 s (90 atoms, 2×2×2 k-mesh) on 16 vCPUs, summing to 37 min.", "r²SCAN DFPT permittivity and Born charges with their ground state (18 atoms, 48 k-points, further k-points of its own for the field's response): 79 s on 16 vCPUs (Intel Xeon).", "phono3py and FourPhonon, phonon Boltzmann transport with three-phonon scattering and randomly sampled four-phonon processes, after a fit of force constants to given forces (18 atoms, 294 three-phonon q-points): 5.3 min on 16 vCPUs (AMD EPYC).", "Together these used 12 vCPU-hours."]}}